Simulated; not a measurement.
{"formula": "La3ONS2", "space_group": "C2/m", "property": "point defect", "of": {"defect": "O vacancy"}, "method": {"name": "r²SCAN supercell at one k-point, searched from several starting structures in PBEsol, corrected for its size, and set against HSE06's band edges", "program": "VASP 6.6.1, with our DFT code for the band edges and the permittivity, and pydefect 0.10.1 for the correction", "known_error": "Seven anion vacancies' levels were 0.6 eV from measured ones on average; formation energies were 0.5 eV off for Schottky and Frenkel pairs, nearly all in halides, and a like calculation of neutral oxygen vacancies was 0.8 eV off."}, "notes": ["Charges from +2 to 0 were calculated, in a supercell of 56 atoms whose images lie 10.0 Å apart. There, at one mean-value k-point, away from Γ, VASP relaxed five defect structures with PBEsol, and then, with r²SCAN, the best at each charge that the defect held. A relaxation stops, often at its first step in the second functional, once it is predicted to gain under 4 meV more in the first or 8 meV in the second, and that gain is counted. One that runs out of steps may have up to 50 meV left. The size correction (after Kumagai and Oba) uses a static permittivity of 15.0 to 19.7 by axis.", "The remaining notes are on the crystal's structure and ground state.", "The gap in r²SCAN is typically 20 to 30% too narrow, by our tests."], "caution": "Some of these results are doubtful; see the notes after them.", "structure": {"cell": {"a": 15.88, "b": 4.091, "c": 10.07, "beta": 97.78}, "sites": [["La", "4i", 0.0447, 0, 0.2696], ["La", "4i", 0.2014, 0, 0.6706], ["La", "4i", 0.3854, 0, 0.0481], ["O", "4i", 0.4663, 0, 0.8565], ["N", "4i", 0.1013, 0, 0.8105], ["S", "4i", 0.2108, 0, 0.1552], ["S", "4i", 0.369, 0, 0.5235]], "relaxed_in": "r²SCAN", "starting_structure": "a calculated one, made by putting other elements into a structure from the Materials Project or the Crystallography Open Database and relaxing it with the learned potential PET-OMat"}, "values": {"host_band_gap_eV": 2.93, "stable_charges": [2, 1, 0], "further_charges_may_be_stable": true, "transition_levels": [{"charges": "+2/+1", "above_valence_band_eV": 2.01, "below_conduction_band_eV": 0.92}, {"charges": "+1/0", "above_valence_band_eV": null, "below_conduction_band_eV": null}], "formation_energy_with_fermi_level_at_valence_band_top_eV": {"+2": -3.95, "+1": -1.94, "0": null}, "formation_energy_with_fermi_level_in_mid_gap_eV": -1.02, "growth_for_these_energies": {"favours_the_defect": "most", "chemical_potentials_from_elements_at_0_K_eV": {"O": -5.73}, "in_equilibrium_with": ["solid La₄N₂S₃ from the Materials Project", "solid La₂O₂S from the Materials Project", "solid LaS from the Materials Project", "solid La₃N₂S from OQMD"]}, "opposite_growth": {"chemical_potentials_from_elements_at_0_K_eV": {"O": -4.86}, "in_equilibrium_with": ["N₂ gas at 1000 K and 1 bar", "solid La₄N₂S₃ from the Materials Project", "solid La₂O₂S from the Materials Project", "solid La₃NS₃ from the Materials Project"], "adds_to_formation_energy_eV": 0.88}, "unpaired_electrons": {"+2": 0, "+1": 1}, "capture_of_a_carrier": {"charge_before": 1, "captures": "hole", "zero_phonon_line_eV": 2.01, "relaxation_energy_eV": 0.61, "mean_phonon_energy_meV": 37, "huang_rhys_factor": 16.5, "classical_barrier_to_nonradiative_capture_eV": 0.8, "emission_peak_if_radiative_eV": 1.4, "emission_width_at_300_K_eV": 0.45}}, "ground_state": {"method": "r²SCAN", "program": "our DFT code", "energy_above_hull_meV_per_atom": 4, "magnetic_order": "none"}, "notes_on_the_results": {"notes": ["Aligned by the mean electrostatic potential, HSE06's valence-band top lies 0.47 eV below r²SCAN's, and its conduction-band bottom 0.16 eV above r²SCAN's, whose gap is 2.29 eV with the supercell's settings. Unless it is said below, a deep level stays put while those edges move, so its depth changes by that edge's shift.", "The level (+1/0) isn't given: a further electron may well be held like the one before it, but this method can't show how deeply. It isn't known whether the defect can turn negative.", "At a charge of +2, its 4 nearest La (at first 2.40 to 2.46 Å away) move about 0.25 Å outwards. At a charge of +1, with one unpaired electron and 83% of the atoms' spin on four La, its 4 nearest La (at first 2.40 to 2.46 Å away) move about 0.15 Å outwards.", "These energies put the crystal 4 meV per atom above its competing phases of other formulas, which is within the functional's error, so it is taken as level with them, which narrows the chemical potentials' range or fixes them.", "At a charge of +1 the defect can capture a hole from the valence-band top, which frees 2.01 eV. The atoms then move, by 3.0 amu^½ Å in mass-weighted distance, and give 0.61 eV to phonons, so the emission peaks at 1.40 eV. Of that relaxation, 0.22 eV is the correction for the cell's size, mostly for the ions' polarisation beyond it. The motion and its forces are only those within the cell. By the forces that set off that motion, the phonons' mean energy is 37 meV, and so the Huang–Rhys factor is 16. That makes the band 0.36 eV wide at half its height in the cold, and 0.45 eV at 300 K. The two states' parabolas cross 0.80 eV up, which is the classical barrier to capture without light. Any error in HSE06's gap passes into these energies. Stiff modes rule the phonons' mean energy, so the Huang–Rhys factor is a lower bound. The hole is taken from its band's edge, though by this method it first traps itself in this crystal, by 0.29 eV, which would lower the zero-phonon line by as much. In our tests in GaN, this method's emission peaks were 0.15 to 0.9 eV too low.", "Much of the conduction-band bottom lies on La, whose 4f levels r²SCAN misplaces, so the defect's levels are less sure than usual.", "These further numbers aren't settled. By r²SCAN's own states, at +2, +1 and 0, (+1/0) lies 0.22 eV inside the conduction band. A carrier in a wide orbital is counted from its band edge there, and moves with it from r²SCAN to HSE06. The energy of so spread an electron depends on the cell. At its one k-point, the perfect crystal's lowest empty level lies 0.28 eV above the conduction-band bottom.", "These numbers aren't settled, and are only for information. With the Fermi level at the valence-band top, the formation energy came out at 0.94 eV or less at a charge of 0. A bound isn't a run's energy, but that of the next charge with a weakly bound carrier added.", "N₂ and O₂ are taken as no richer than at 1000 K and 1 bar, and all else is at 0 K. With the Fermi level less than 1.97 eV above the valence-band top its energy is below zero, so it would form until it had pushed the Fermi level back.", "HSE06 often makes so wide a gap too narrow, by a few tenths of an eV or, in the widest, by over 2 eV, so levels may lie further from one edge or both than is given, and one just inside the true gap may be missed. The edges' error also passes into the formation energies of charged states, and of those with a shallow or localised carrier."]}, "run_times": {"this_property": ["Our DFT code, r²SCAN single point (14 atoms, 36 k-points): 15 s on 4 vCPUs (Intel Xeon).", "Our DFT code, HSE06 single point with band energies (14 atoms, 36 k-points, bands at 3 k-points): 3.4 min on 16 vCPUs (Intel Xeon).", "Our DFT code, r²SCAN single point with band energies (14 atoms, 60 k-points, bands at 4 k-points): 25 s on 4 vCPUs (Intel Xeon).", "Our DFT code, r²SCAN DFPT Γ-point phonons, permittivity and Born charges with their ground state (14 atoms, 60 k-points, further k-points of its own for the field's response): 52 s on 16 vCPUs (AMD EPYC).", "pydefect, finite-size charge corrections, 7 runs: 2 to 4 s each on 4 vCPUs, summing to 16 s.", "Its runs, timed or not, include those on the perfect crystal, and any on an element, but not those behind its hull of competing phases."]}}